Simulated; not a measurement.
{"formula": "ScCd", "space_group": "Pm-3m", "property": "Raman spectrum", "method": {"name": "harmonic modes at Γ, from force constants by perturbation theory in r²SCAN", "program": "The DFT code, with our own scripts for the modes and their symmetries", "known_error": "In our tests on 8 metals, half of 23 measured Raman lines were met within 2.1%, but three were 13 to 15% off."}, "notes": ["The k-points can move a metal's low modes far: in our tests a denser mesh raised one by half in one metal, and made a large imaginary one real in another."], "structure": {"cell": {"a": 3.522}, "sites": [["Sc", "1a", 0, 0, 0], ["Cd", "1b", 0.5, 0.5, 0.5]], "relaxed_in": "r²SCAN", "starting_structure": "a calculated one from the Materials Project"}, "values": {"lines_allowed_by_symmetry": 0, "strongest_line_cm-1": null, "strongest_line_percent_of_area": null, "strongest_line_efficiency_1e-9_per_cm_per_sr": 0, "total_efficiency_1e-9_per_cm_per_sr": 0, "lines": [], "optical_modes_by_where_symmetry_allows_them": {"infrared": "T1u"}}, "ground_state": {"method": "r²SCAN", "program": "dft", "energy_above_hull_meV_per_atom": 0, "magnetic_order": "none"}, "notes_on_the_results": {"notes": ["There is no first-order Raman line. Weaker scattering by pairs of phonons isn't calculated.", "A separate calculation of its harmonic spectrum, by frozen waves, found no imaginary mode at its own wavevectors."]}, "run_times": {"this_property": ["r²SCAN DFPT Γ-point phonons with their ground state (2 atoms, 4,394 k-points): 31 s on 16 vCPUs (Intel Xeon)."]}}